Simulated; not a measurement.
{"formula": "C20H22CuO4", "space_group": "P-1", "property": "effective masses", "method": {"name": "r²SCAN+rVV10 without spin–orbit coupling or phonons, as the bare bands' conductivity masses, averaged over each edge's carriers at 300 K", "program": "The DFT code and BoltzTraP2 26.3.1", "known_error": "We have no test on magnets or on crystals of molecules or on bands as narrow as its electrons', whose masses depend strongly on the functional, and whose real carriers often hop as small polarons."}, "notes": ["A carrier's mass is the harmonic mean over directions.", "The distance to the next band is the least at one k-point, among the states within 0.1 eV of the edge.", "A density-of-states mass is that of one band with both spins which would hold as many carriers.", "The moments are held in their order, which a real crystal may have lost at 300 K. Another order, even of nearly the same energy, can halve or double a heavy mass.", "Values are capped at 50 mₑ. A heavier mass is only rough, and the interpolation's noise can make it far too light.", "Coordinates of k are in the reciprocal axes of the conventional cell.", "The remaining notes are on the crystal's structure and ground state.", "r²SCAN binds monovalent Cu in oxides too weakly against divalent Cu and the metal, by about 0.1 eV for each Cu atom in our test against measurement. So it makes Cu₂O unstable against CuO and Cu, though the real one is stable.", "Without a U, the gap in r²SCAN+rVV10 of a compound with moments on an open d shell can be several times too narrow.", "r²SCAN+rVV10 can choose the wrong magnetic order, or give one to a crystal that really has none."], "caution": "Some of these results are doubtful; see the notes after them.", "values": {"electron_mass_mₑ": "over 50", "electron_masses_by_direction_mₑ": {"at 5° from c": "over 50", "at 15° from the normal to the bc plane": "over 50", "at 6° from the normal to the ac plane": "over 50"}, "electron_density_of_states_mass_mₑ": 16, "effective_density_of_conduction_states_at_300_K_per_cm3": 1.6e+21, "conduction_bottom_at": "zone-boundary point k = (0, 0, 0.5)", "distance_to_the_next_conduction_band_of_its_spin_eV": 0.52, "distance_to_the_conduction_bottom_of_the_other_spin_eV": 0.53, "hole_mass_mₑ": 2.9, "hole_masses_by_direction_mₑ": {"along a": 0.97, "at 20° from [01−1]": "over 50", "at 20° from [1−1−1]": "over 50"}, "hole_density_of_states_mass_mₑ": 5.3, "effective_density_of_valence_states_at_300_K_per_cm3": 3.1e+20, "valence_top_at": "zone-boundary point k = (0, 0.5, 0)", "distance_to_the_next_valence_band_of_its_spin_eV": 0.34, "distance_to_the_valence_top_of_the_other_spin_eV": 0.1}, "structure": {"cell": {"a": 6.224, "b": 8.106, "c": 8.701, "alpha": 78.1, "beta": 75.72, "gamma": 78.5}, "sites": [["Cu", "1a", 0, 0, 0], ["H", "2i", 0.0534, 0.6481, 0.3085], ["H", "2i", 0.1195, 0.3804, 0.4435], ["H", "2i", 0.1826, 0.1632, 0.5266], ["H", "2i", 0.1941, 0.2239, 0.3173], ["H", "2i", 0.1396, 0.8937, 0.5779], ["H", "2i", 0.1635, 0.6321, 0.7779], ["H", "2i", 0.2331, 0.6133, 0.0489], ["H", "2i", 0.2743, 0.5069, 0.6222], ["H", "2i", 0.4287, 0.6556, 0.6488], ["H", "2i", 0.4334, 0.3057, 0.1052], ["H", "2i", 0.4771, 0.922, 0.4303], ["C", "2i", 0.1035, 0.2506, 0.436], ["C", "2i", 0.1398, 0.7721, 0.5417], ["C", "2i", 0.2092, 0.6993, 0.2645], ["C", "2i", 0.2595, 0.6329, 0.6544], ["C", "2i", 0.2751, 0.7778, 0.3699], ["C", "2i", 0.3174, 0.6791, 0.1081], ["C", "2i", 0.3368, 0.1805, 0.9518], ["C", "2i", 0.3707, 0.1104, 0.8039], ["C", "2i", 0.4598, 0.8625, 0.334], ["C", "2i", 0.483, 0.2725, 0.9854], ["O", "2i", 0.1588, 0.1481, 0.0586], ["O", "2i", 0.224, 0.0179, 0.8038]], "relaxed_in": "r²SCAN+rVV10", "starting_structure": "a measured one from the Crystallography Open Database"}, "ground_state": {"method": "r²SCAN+rVV10", "program": "dft", "energy_above_hull_meV_per_atom": 183, "magnetic_order": "ferromagnetic", "kind_of_order_is_decided_in_this_method": false}, "notes_on_the_results": {"notes": ["Electrons, whose edge lies at the zone-boundary point k = (0, 0, 0.5): 400 mₑ at 5° from c, 490 at 15° from the normal to the bc plane and 4800 at 6° from the normal to the ac plane, with a harmonic mean of 630. Their density-of-states mass, that of one band with both spins which would hold as many carriers as all their valleys do, is 16.2 mₑ. At the edge's own wavevector, the next band of its spin lies 0.72 eV higher. Among the states within 0.1 eV of the edge, that vertical distance falls to about 0.52 eV. The other spin's edge lies about 0.53 eV higher.", "The valence band comes within 0.02 eV of its top at the zone-boundary point k = (0, 0, 0.5) too.", "Holes, whose edge lies at the zone-boundary point k = (0, 0.5, 0): 0.97 mₑ along a, 310 at 20° from [01−1] and 1100 at 20° from [1−1−1], with a harmonic mean of 2.91. Their band comes within 0.02 eV of that edge at the zone-boundary point k = (0, 0, 0.5), where the gap counts as direct. Their density-of-states mass, that of one band with both spins which would hold as many carriers as all their valleys do, is 5.29 mₑ. At the edge's own wavevector, the next band of its spin lies 0.42 eV lower. Among the states within 0.1 eV of the edge, that vertical distance falls to about 0.34 eV. The other spin's edge lies about 0.10 eV lower.", "HSE06 puts the conduction bottom at zone-boundary point k = (0.5, 0, 0.5), so the electrons' masses may differ from these.", "HSE06 puts the valence top at zone-boundary point k = (0, 0, 0.5), so the holes' masses may differ from these.", "The gap of these bands, 1.78 eV, is well under HSE06's, 3.08, but HSE06 can overstate the gaps of such compounds, so either may be the nearer.", "The remaining notes are on the crystal's structure and ground state.", "Its volume ends 7% smaller than in the measured structure from which it began. The calculation leaves out thermal and zero-point expansion.", "The magnetic order is undecided, since the lowest states are too close to rank with confidence.", "The gap depends on the order: in r²SCAN+rVV10 and on the same k-points, another state, with opposed spins and no net moment, has a gap that is 0.05 eV wider."]}, "run_times": {"this_property": ["r²SCAN+rVV10 single point with band energies, 6 runs (47 atoms, 96 k-points, spin-polarised): from 40 s (bands at 1 k-point) to 2.6 min (bands at 320 k-points) on 16 vCPUs (Intel Xeon), summing to 9.3 min.", "BoltzTraP2, band interpolation and Boltzmann transport (47 atoms, 6 bands, 605 irreducible k-points): 9 s on 4 vCPUs (AMD EPYC).", "Together these used 2.5 vCPU-hours."]}}